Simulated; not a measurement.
{"formula": "Cu2HgSiTe4", "space_group": "I-42m", "property": "electric field gradients and quadrupole couplings", "method": {"name": "r²SCAN+rVV10", "program": "dft", "known_error": "These runs use's own PAW data, which differ from the ground state's."}, "notes": ["The gradients are for atoms at rest. Vzz is the tensor's principal value of largest size. A coupling is the size of eQVzz/h, for the isotope's tabulated quadrupole moment Q (Stone, IAEA, INDC(NDS)-0833, 2021).", "Spin–orbit coupling is left out, which can move the gradients at and beside Hg and Te. In our tests it moved some heavy elements' by next to nothing, and Bi's in Bi₂Se₃ by over half.", "We haven't compared a gradient at Hg with measurement, so the known error doesn't cover it.", "The remaining notes are on the crystal's structure and ground state.", "The ground state's two gaps alone don't show whether spin–orbit coupling has inverted the bands.", "r²SCAN+rVV10 puts Cu's and Ag's filled d levels too high, so such a compound's gap is typically 0.6 to 1.1 eV too narrow, and can close.", "With spin–orbit coupling a gap in r²SCAN+rVV10 is usually too narrow, unless the bands are inverted, so it needn't be nearer the real one than the gap without."], "values": {"sites": {"Cu": {"Vzz_1e21_V_per_m2": -0.61, "asymmetry": 0.0, "isotope": "63Cu", "quadrupole_coupling_size_MHz": 3.26, "highest_NQR_line_MHz": 1.63}, "Hg": {"Vzz_1e21_V_per_m2": 6.91, "asymmetry": 0.0, "Vzz_axis": "along c", "isotope": "201Hg", "quadrupole_coupling_size_MHz": 64.7, "highest_NQR_line_MHz": 32.3}, "Si": {"Vzz_1e21_V_per_m2": -0.2, "asymmetry": 0.0}, "Te": {"Vzz_1e21_V_per_m2": 36.7, "asymmetry": 0.64}}}, "structure": {"cell": {"a": 6.117, "c": 11.78}, "sites": [["Cu", "4d", 0, 0.5, 0.25], ["Hg", "2a", 0, 0, 0], ["Si", "2b", 0, 0, 0.5], ["Te", "8i", 0.2295, 0.2295, 0.3646]], "relaxed_in": "r²SCAN+rVV10", "starting_structure": "a calculated one from the Materials Project"}, "ground_state": {"method": "r²SCAN+rVV10", "program": "dft", "energy_above_hull_meV_per_atom": 0, "magnetic_order": "none"}, "run_times": {"this_property": ["r²SCAN+rVV10 single point with electric field gradients (8 atoms, 200 k-points): 28 s on 4 vCPUs (Intel Xeon)."]}}